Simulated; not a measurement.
{"material": "amorphous SiO₂/largely crystalline HfO₂ with an oxide layer of 75% Mo and 25% Ge", "family": "dipole layers between amorphous silica and largely crystalline hafnia", "design": {"dopant": "Ge", "codopant": "Mo", "share": 75}, "added_cations_1e14_per_cm2": {"Ge": 1.81, "Mo": 5.44}, "method": "Learned potentials made this structure. NEP89 quenched the two films, and PET-MAD relaxed them, and then, with every mass set to 25 u, melted the middle of the stack at 5000 K, held it at 3200 K for 4.5 ps, cooled it to 1400 K in 9 ps and then to 100 K, and relaxed it. r²SCAN at 500 eV (PAW, Γ point, dipole correction) then relaxed it for up to 12 steps, towards 0.12 eV/Å. Atoms tagged 0 stayed where the potentials put them, and those tagged 2 moved as one body. The undoped stacks' and crystalline oxides' values were calculated beforehand in the DFT code, with the same PAW files. A threshold shift is the vacuum step of a blank, which is the same stack with a layer of HfO₂, less this stack's.", "check_against_measurements": "This method missed its check: for six elements, differences between mean shifts were 0.32 V off, where 0.25 was allowed and predicting no change gives 0.44. That supports a large change's direction, and not its size. The other quantities are unchecked. No measured shift was compared for Ge. No measured shift was compared for Mo.", "limits": "There is no silicon channel, gate metal or fixed charge, and the layer was put at the interface by hand. The potentials have no explicit long-range electrostatics. PET-MAD's energies favour large dipoles more than r²SCAN's do, so it probably exaggerates differences between layers. The slab's free faces can set its gap. The melt's height is fixed by an assumed volume for each oxide, which the added thickness mostly repeats.", "note": "This is one small glass. Its step scatters from glass to glass by 0.6 to 1.2 V, depending on the layer, so only the mean of many is a prediction. A state's shares are as the DFT code divides it among the atoms, and another division would give other shares.", "zero_of_the_shifts": "The blank only adds HfO₂ to HfO₂, which should shift nothing, yet its vacuum step lies 0.26 ± 0.05 V from that of the stack with no layer, for an unknown cause. So the zero of these shifts is unsure by about that much, and those from the blank were mostly more negative than the measured ones. This layer's mean shift is negative from the blank and positive from the stack with no layer, so the calculation doesn't show which way it moves a threshold.", "threshold_shift_of_all_cells_V": {"mean": -0.179, "standard_error": 0.084, "cells": 123, "mean_from_the_stack_with_no_layer": 0.086}, "r2SCAN": {"vacuum_step_hafnia_less_silica_eV": -1.581, "slab_gap_eV": 0.549, "highest_filled_state_shares": {"Si": 0.0, "O": 0.33, "Hf": 0.03, "Ge": 0.0, "Mo": 0.64}, "lowest_empty_state_shares": {"Si": 0.0, "O": 0.38, "Hf": 0.04, "Ge": 0.0, "Mo": 0.58}, "threshold_shift_V": 0.108, "largest_force_left_eV_per_angstrom": 0.439, "dopants": {"Ge": {"effective_coordination_number": 4.33, "oxygen_bond_angstrom": 1.797, "share_of_its_oxygens_on_Si": 0.0, "share_of_its_oxygens_on_Hf": 0.71}, "Mo": {"effective_coordination_number": 4.31, "oxygen_bond_angstrom": 1.832, "share_of_its_oxygens_on_Si": 0.04, "share_of_its_oxygens_on_Hf": 0.69}}, "Si_O_Si_bridges": 47, "oxygens_on_one_Si": 2, "O_O_bonds": 1}, "structure_from_the_learned_potentials": {"cell_angstrom": [10.5, 10.5, 30.0], "elements": "Si Si O O O O O Si O O Si O O O Si O O O Si O O Si Si O O O O Si O O O O Si O Si O Si O Si O O O O O Si O Si Si Si O O Si Si O O O O O O Si O O O O O Si O Si Si O Si O O O O Hf O Hf Hf Hf O O O O O O Hf Hf Hf O O O Hf Hf Hf O O O O O Hf O O O O Hf Hf O O Hf O Hf O O O Hf Hf O O O Hf Hf O O Hf O Hf Hf O Hf O Hf O O O O O O O O O O O O Ge O Mo O Mo Mo O O O O O O O O O Mo O O O Mo O O O O O Mo Ge O O O", "tags": "000111010100000011001001000110110001111011011111100000000101101100010110222122122112112112122112112122221111222212121212121111222122111111112222111111111111111111111111111111", "positions_angstrom": [[7.484, 8.54, 6.026], [7.099, 0.85, 6.015], [1.597, 6.34, 5.684], [5.788, 0.545, 11.772], [5.652, 4.302, 11.98], [8.406, 10.483, 11.257], [4.735, 9.194, 8.693], [1.478, 7.912, 10.871], [6.748, 2.186, 5.149], [0.43, 0.598, 10.72], [2.865, 2.581, 6.151], [6.34, 3.605, 7.259], [8.898, 7.745, 6.073], [1.711, 3.65, 5.715], [1.023, 4.974, 6.326], [5.766, 0.5, 6.915], [3.033, 4.946, 12.164], [8.232, 4.688, 11.759], [5.43, 6.338, 5.79], [4.28, 2.982, 5.511], [7.245, 2.446, 10.8], [6.027, 9.98, 8.165], [9.657, 0.68, 7.845], [10.032, 2.914, 11.289], [5.428, 6.012, 7.405], [2.886, 7.628, 7.641], [1.308, 4.886, 7.928], [4.12, 3.879, 11.653], [1.52, 6.526, 10.036], [9.919, 5.189, 6.134], [6.691, 0.327, 9.345], [0.335, 5.234, 12.35], [6.574, 5.019, 8.042], [10.076, 2.051, 8.639], [5.82, 3.424, 5.718], [1.713, 2.771, 9.951], [7.067, 0.83, 10.819], [3.881, 2.423, 12.364], [1.805, 5.806, 12.786], [6.456, 7.503, 5.36], [3.717, 1.09, 10.156], [9.945, 5.022, 9.832], [7.07, 8.876, 7.574], [1.923, 7.391, 12.352], [6.941, 4.032, 11.025], [6.632, 4.764, 9.618], [9.785, 4.506, 11.358], [4.22, 0.956, 11.735], [9.775, 9.979, 10.502], [3.097, 2.569, 7.751], [2.08, 8.963, 5.555], [1.762, 10.338, 6.385], [2.645, 7.499, 6.036], [8.332, 1.097, 7.035], [2.472, 10.2, 7.829], [7.482, 9.965, 5.215], [10.321, 6.966, 8.085], [2.539, 8.833, 10.071], [4.007, 6.961, 5.347], [0.547, 5.833, 8.986], [3.585, 10.372, 12.826], [2.395, 1.121, 5.63], [9.458, 9.97, 8.908], [4.064, 3.665, 10.028], [0.201, 0.15, 6.715], [9.241, 6.435, 6.963], [7.943, 5.784, 7.655], [0.284, 2.095, 10.127], [3.154, 8.936, 8.563], [10.484, 8.587, 10.962], [3.178, 2.466, 9.37], [5.884, 4.93, 5.062], [5.492, 4.221, 22.921], [5.495, 7.721, 22.915], [8.02, 0.728, 23.116], [7.764, 9.548, 19.64], [8.017, 7.726, 23.112], [4.236, 0.721, 24.499], [2.595, 9.415, 19.75], [9.486, 4.224, 24.51], [2.766, 7.718, 23.106], [6.764, 7.778, 19.243], [1.486, 5.575, 21.278], [0.245, 0.734, 22.917], [1.58, 7.636, 19.642], [1.459, 9.832, 21.302], [4.237, 4.219, 24.504], [7.78, 2.433, 19.452], [5.092, 8.01, 17.141], [5.526, 2.473, 24.878], [4.062, 9.451, 21.153], [0.242, 4.221, 22.927], [9.486, 7.724, 24.499], [7.605, 5.818, 19.285], [10.382, 4.36, 20.784], [3.086, 2.467, 24.933], [9.124, 9.693, 20.999], [4.069, 2.486, 21.064], [0.278, 9.476, 24.861], [6.609, 2.53, 21.219], [1.654, 9.472, 23.394], [0.244, 7.72, 22.917], [2.77, 0.724, 23.108], [3.087, 9.469, 24.919], [9.068, 5.768, 20.551], [10.427, 0.602, 20.844], [5.139, 4.196, 20.863], [6.536, 1.339, 15.02], [8.336, 5.979, 24.932], [9.489, 0.725, 24.502], [5.497, 0.731, 22.919], [1.65, 2.471, 23.407], [2.674, 6.172, 17.796], [5.526, 9.472, 24.866], [6.151, 9.79, 17.04], [6.902, 5.974, 23.404], [8.607, 4.426, 16.528], [8.018, 4.224, 23.124], [6.355, 4.078, 19.217], [3.088, 5.974, 24.93], [5.278, 7.768, 20.776], [6.905, 9.476, 23.402], [1.422, 2.409, 20.721], [4.132, 0.794, 15.639], [5.138, 0.743, 20.905], [3.932, 6.093, 20.549], [4.235, 7.719, 24.494], [1.65, 5.968, 23.406], [8.339, 9.475, 24.93], [1.51, 5.357, 16.221], [0.276, 5.976, 24.878], [6.902, 2.475, 23.409], [6.526, 8.038, 13.099], [8.127, 5.332, 14.703], [5.34, 6.0, 17.894], [3.695, 4.042, 19.131], [6.422, 5.953, 21.115], [6.523, 9.43, 21.251], [0.99, 10.48, 18.915], [3.538, 0.758, 19.369], [8.338, 2.474, 24.938], [5.526, 5.973, 24.871], [0.278, 2.471, 24.881], [2.766, 4.22, 23.121], [9.458, 7.839, 16.702], [1.694, 10.372, 14.89], [3.322, 10.09, 14.68], [8.486, 8.052, 15.197], [2.698, 2.446, 19.381], [4.982, 4.294, 17.278], [6.531, 0.699, 19.397], [7.218, 6.794, 12.574], [9.077, 0.709, 18.891], [4.177, 8.34, 18.898], [0.412, 6.953, 16.52], [4.982, 2.352, 17.549], [1.914, 5.73, 14.387], [9.22, 8.626, 18.36], [8.719, 4.057, 18.554], [7.28, 6.927, 14.432], [9.362, 2.506, 20.757], [10.475, 4.124, 16.158], [5.88, 6.914, 15.531], [2.296, 6.019, 19.556], [3.587, 4.388, 16.244], [1.049, 4.69, 19.083], [6.431, 4.156, 16.302], [1.924, 2.376, 17.889], [10.086, 9.633, 16.277], [6.134, 1.133, 16.628], [10.129, 10.183, 17.881], [7.595, 2.013, 17.283], [3.787, 8.608, 15.743], [8.401, 6.319, 17.328]]}, "structure_after_r2SCAN": {"cell_angstrom": [10.5, 10.5, 30.0], "elements": "Si Si O O O O O Si O O Si O O O Si O O O Si O O Si Si O O O O Si O O O O Si O Si O Si O Si O O O O O Si O Si Si Si O O Si Si O O O O O O Si O O O O O Si O Si Si O Si O O O O Hf O Hf Hf Hf O O O O O O Hf Hf Hf O O O Hf Hf Hf O O O O O Hf O O O O Hf Hf O O Hf O Hf O O O Hf Hf O O O Hf Hf O O Hf O Hf Hf O Hf O Hf O O O O O O O O O O O O Ge O Mo O Mo Mo O O O O O O O O O Mo O O O Mo O O O O O Mo Ge O O O", "tags": "000111010100000011001001000110110001111011011111100000000101101100010110222122122112112112122112112122221111222212121212121111222122111111112222111111111111111111111111111111", "positions_angstrom": [[7.484, 8.54, 6.026], [7.099, 0.85, 6.015], [1.597, 6.34, 5.684], [5.753, 0.58, 11.768], [5.605, 4.4, 11.967], [8.409, 10.574, 11.25], [4.735, 9.194, 8.693], [1.446, 7.929, 10.852], [6.748, 2.186, 5.149], [0.436, 0.611, 10.711], [2.865, 2.581, 6.151], [6.34, 3.605, 7.259], [8.898, 7.745, 6.073], [1.711, 3.65, 5.715], [1.023, 4.974, 6.326], [5.766, 0.5, 6.915], [2.982, 5.001, 12.261], [8.194, 4.707, 11.748], [5.43, 6.338, 5.79], [4.28, 2.982, 5.511], [7.163, 2.488, 10.782], [6.027, 9.98, 8.165], [9.657, 0.68, 7.845], [9.984, 2.915, 11.269], [5.428, 6.012, 7.405], [2.886, 7.628, 7.641], [1.308, 4.886, 7.928], [4.069, 3.984, 11.662], [1.49, 6.535, 10.029], [9.919, 5.189, 6.134], [6.683, 0.328, 9.349], [0.289, 5.264, 12.252], [6.574, 5.019, 8.042], [10.076, 2.051, 8.639], [5.82, 3.424, 5.718], [1.693, 2.805, 9.962], [7.038, 0.868, 10.816], [3.876, 2.497, 12.314], [1.703, 5.866, 12.792], [6.456, 7.503, 5.36], [3.759, 1.191, 10.078], [9.907, 5.0, 9.78], [7.07, 8.876, 7.574], [1.883, 7.434, 12.33], [6.889, 4.076, 11.03], [6.599, 4.797, 9.615], [9.733, 4.51, 11.315], [4.202, 1.042, 11.656], [9.762, 10.012, 10.504], [3.097, 2.569, 7.751], [2.08, 8.963, 5.555], [1.762, 10.338, 6.385], [2.645, 7.499, 6.036], [8.332, 1.097, 7.035], [2.472, 10.2, 7.829], [7.482, 9.965, 5.215], [10.321, 6.966, 8.085], [2.52, 8.84, 10.057], [4.007, 6.961, 5.347], [0.532, 5.825, 8.982], [3.418, 10.479, 12.64], [2.395, 1.121, 5.63], [9.446, 9.981, 8.911], [3.981, 3.803, 10.028], [0.201, 0.15, 6.715], [9.241, 6.435, 6.963], [7.943, 5.784, 7.655], [0.274, 2.109, 10.127], [3.154, 8.936, 8.563], [10.453, 8.61, 10.951], [3.161, 2.563, 9.36], [5.884, 4.93, 5.062], [5.001, 5.085, 22.544], [5.003, 8.586, 22.537], [7.528, 1.592, 22.738], [7.377, 10.422, 19.223], [7.525, 8.59, 22.735], [3.744, 1.586, 24.121], [2.3, 10.358, 19.378], [8.994, 5.088, 24.133], [2.274, 8.582, 22.728], [6.426, 8.611, 18.887], [0.956, 6.536, 20.884], [-0.246, 1.598, 22.539], [1.259, 8.553, 19.06], [1.056, 10.624, 20.921], [3.746, 5.084, 24.126], [7.458, 3.265, 19.122], [5.064, 8.752, 16.941], [5.034, 3.338, 24.501], [3.665, 10.322, 20.834], [-0.25, 5.086, 22.55], [8.994, 8.589, 24.122], [7.354, 6.688, 19.036], [9.951, 5.1, 20.382], [2.595, 3.332, 24.555], [8.696, 10.601, 20.628], [3.599, 3.448, 20.792], [-0.214, 10.34, 24.484], [6.149, 3.378, 20.852], [1.162, 10.336, 23.016], [-0.248, 8.584, 22.539], [2.278, 1.589, 22.73], [2.595, 10.334, 24.542], [8.734, 6.64, 20.363], [10.075, 1.447, 20.465], [4.805, 5.023, 20.45], [6.644, 2.056, 14.663], [7.844, 6.844, 24.554], [8.998, 1.59, 24.124], [5.005, 1.596, 22.542], [1.158, 3.336, 23.029], [2.405, 6.633, 17.628], [5.034, 10.337, 24.488], [6.249, 10.55, 16.856], [6.41, 6.838, 23.026], [8.368, 5.046, 16.37], [7.526, 5.089, 22.747], [6.237, 4.956, 18.917], [2.596, 6.839, 24.552], [4.9, 8.663, 20.403], [6.413, 10.34, 23.025], [0.953, 3.251, 20.622], [4.325, 1.203, 15.2], [4.666, 1.693, 20.496], [3.551, 6.905, 20.204], [3.743, 8.583, 24.116], [1.158, 6.833, 23.029], [7.847, 10.339, 24.553], [1.239, 5.451, 16.224], [-0.216, 6.84, 24.5], [6.41, 3.34, 23.031], [6.907, 8.535, 12.59], [8.102, 6.031, 14.558], [5.101, 6.848, 17.536], [3.83, 4.569, 18.613], [6.019, 6.838, 20.787], [6.119, 10.289, 20.847], [0.688, 11.464, 18.588], [3.132, 1.7, 19.091], [7.846, 3.338, 24.56], [5.034, 6.837, 24.493], [-0.214, 3.336, 24.503], [2.274, 5.085, 22.744], [9.404, 8.337, 16.57], [1.679, 11.162, 14.825], [3.217, 10.567, 14.52], [8.638, 8.659, 14.946], [2.172, 3.531, 19.085], [4.764, 5.061, 16.964], [6.17, 1.609, 19.034], [7.323, 7.137, 12.34], [8.757, 1.441, 18.442], [3.91, 9.228, 18.563], [0.095, 7.088, 16.509], [4.931, 3.018, 16.877], [1.587, 5.859, 14.373], [8.915, 9.355, 18.09], [8.658, 4.884, 18.471], [7.36, 7.636, 14.181], [8.901, 3.253, 20.499], [10.115, 4.366, 15.947], [5.924, 7.887, 15.19], [1.914, 6.918, 19.299], [3.487, 5.083, 15.834], [0.858, 5.279, 18.876], [6.294, 5.027, 16.05], [1.838, 3.569, 17.373], [10.355, 9.941, 16.225], [6.179, 1.88, 16.262], [9.905, 10.823, 17.611], [7.538, 2.993, 16.944], [3.557, 9.141, 15.628], [8.104, 7.075, 17.14]]}, "run_times": ["melt and quench of 2 cells with the learned potential PET-MAD, 64 runs (174 atoms): 3,781 to 7,024 s each on 4 vCPUs (AMD EPYC, Intel Xeon).", "r²SCAN relaxation, 128 runs (174 atoms): 132 to 1,080 s each on 16 vCPUs (AMD EPYC, Intel Xeon).", "HSE06 single point, 3 runs (174 atoms): 662 to 1,084 s each on 16 vCPUs (AMD EPYC, Intel Xeon)."]}